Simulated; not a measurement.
{"formula": "CrTeI", "space_group": "P3m1", "property": "relaxed structure and formation energy", "method": {"name": "r²SCAN+rVV10", "program": "our DFT code", "known_error": "On layered crystals in our tests, it missed measured formation enthalpies by 0.08 eV per atom and volumes by 1.9% on average. Its competing phases and elements may have used any of our builds. Put on one zero, their energies agreed within 0.13 meV per atom in nine of ten, but about one magnetic run in fifty ended in another state."}, "notes": ["A learned potential took the relaxation's first steps, and DFT finished it. No distortion of lower symmetry was looked for, except any that an order of spins or orbitals brings, so the crystal may be unstable against one.", "The values with spin–orbit coupling rest on a further run, with no atom moved and the spins started along c. All the others leave it out. In our tests on six compounds, our DFT code and VASP differed by 0.01 eV per atom on average in the coupling's effect on the formation energy.", "The hull is built from a list of measured and predicted phases of these elements, in the same method. Most of those were relaxed by a learned potential and then loosely by DFT, which in a few left the potential's cell as it was.", "In our tests the cohesive energies of 22 transition metals missed by 0.4 eV per atom on average, and a compound carries its elements' errors in proportion.", "Without a U, the gap in r²SCAN+rVV10 of a compound with moments on an open d shell can be several times too narrow.", "With spin–orbit coupling a gap in r²SCAN+rVV10 is usually too narrow, so it needn't be nearer the real one than the gap without.", "r²SCAN+rVV10 can choose the wrong magnetic order, or give one to a crystal that really has none."], "caution": "Some of these results are doubtful; see the notes after them.", "structure": {"cell": {"a": 3.918, "c": 6.663}, "sites": [["Cr", "1a", 0, 0, 0], ["Te", "1b", "1/3", "2/3", 0.2227], ["I", "1c", "2/3", "1/3", 0.7475]], "relaxed_in": "r²SCAN+rVV10", "before_relaxation": {"source": "a calculated one from the Alexandria database", "space_group": "P3m1", "cell": {"a": 3.935, "c": 7.297}, "sites": [["Cr", "1a", 0, 0, 0], ["Te", "1b", "1/3", "2/3", 0.2021], ["I", "1c", "2/3", "1/3", 0.769]]}}, "values": {"formation_energy_eV_per_atom": -0.541, "energy_above_hull_meV_per_atom": 0, "cohesive_energy_eV_per_atom": 3.11, "band_gap_eV": 0.61, "gap_is_direct": false, "least_direct_gap_eV": 1.22, "density_g_per_cm3": 5.75, "volume_Å3_per_atom": 29.52, "magnetic_order": "ferromagnetic", "kind_of_order_is_decided_in_this_method": false, "net_moment_μB_per_formula_unit": 3.0, "formation_energy_with_spin_orbit_eV_per_atom": -0.529, "band_gap_with_spin_orbit_eV": 0.34, "dimensions_of_bonding": 2, "is_polar": true, "nearest_neighbours_Å": {"Cr–Te": 2.7, "Cr–I": 2.82}, "neighbours": {"Cr": "3 Te at 2.70 Å and 3 I at 2.82 Å [CrTe₃I₃ octahedron]", "Te": "3 Cr at 2.70 Å", "I": "3 Cr at 2.82 Å"}, "shortest_distances_of_other_pairs_Å": {"Cr–Cr": 3.92}, "lowest_mixture_of_other_formulas": [{"formula": "Cr2Te3", "space_group": "P-31c", "share_of_atoms": 0.556, "formation_energy_eV_per_atom": -0.454, "structure_is_from": "the Materials Project"}, {"formula": "CrI3", "space_group": "P3_112", "share_of_atoms": 0.444, "formation_energy_eV_per_atom": -0.644, "structure_is_from": "the Materials Project"}], "energy_above_that_mixture_meV_per_atom": -2}, "notes_on_the_results": {"notes": ["Another state ties with parallel spins, which are shown by convention.", "Through its 3 Te and 3 I, Cr shares edges with 6 Cr.", "The strongest bonds, judged by their lengths, form layers, and the shortest contact between those is Te–I at 4.16 Å.", "The formation energy is relative to antiferromagnetic bcc Cr, trigonal Te and solid I₂.", "Another structure of this formula, one from our own calculations in space group F-43m, lies 3 meV per atom below the crystal, which counts as a tie, and has nearly the same volume.", "The magnetic order is undecided, since the lowest states are too close to rank with confidence.", "The gap depends on the order: in r²SCAN+rVV10 and on the same k-points, another state, with opposed spins and no net moment, has a gap that is 0.38 eV wider.", "The band gap is indirect, from a point near k = (0.03, 0.03, 0) to a point near k = (0.28, 0.28, 0). Both edges of the gap belong to the majority spin. The least direct gap within one spin lies at a point near k = (0, 0.25, 0.26). Here k is in the reciprocal axes of the conventional cell."]}, "run_times": {"relaxation_and_ground_state": ["The learned potential PET-OMat, first guess at the structure, which DFT may not use (3 atoms): 7 s on 4 vCPUs (AMD EPYC).", "Our DFT code, r²SCAN+rVV10 single point, 10 runs (spin-polarised): from 10 s (3 atoms, 144 k-points) to 24 s (3 atoms, 576 k-points, light settings) on 4 vCPUs (Intel Xeon), summing to 2.4 min.", "Our DFT code, r²SCAN+rVV10 single point, 6 runs (spin-polarised, light settings): from 8 s (12 atoms, 128 k-points) to 11 s (12 atoms, 72 k-points) on 16 vCPUs (Intel Xeon), summing to 58 s.", "Our DFT code, r²SCAN+rVV10 relaxation, 3 runs (3 atoms, spin-polarised): from 14 s (144 k-points, 7 steps) to 21 s (450 k-points, 3 steps) on 4 vCPUs (Intel Xeon), summing to 51 s.", "Our DFT code, r²SCAN+rVV10 relaxation (6 atoms, 225 k-points, spin-polarised, 5 steps): 13 s on 16 vCPUs (Intel Xeon).", "Our DFT code, r²SCAN+rVV10 single point with band energies, 3 runs (3 atoms, spin-polarised): from 11 s (196 k-points, bands at 17 k-points) to 32 s (450 k-points, bands at 163 k-points) on 4 vCPUs (Intel Xeon), summing to 73 s.", "Our DFT code, r²SCAN+rVV10+SOC single point with band energies (3 atoms, 196 k-points, bands at 17 k-points): 27 s on 4 vCPUs (Intel Xeon).", "Our DFT code, r²SCAN+rVV10+SOC single point with band energies (3 atoms, 196 k-points, with a search for the band edges over many further k-points): 7 s on 16 vCPUs (Intel Xeon).", "Together these used 41 vCPU-minutes."]}}